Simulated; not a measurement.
{"material": "amorphous SiO₂/largely crystalline HfO₂ with an oxide layer of Gd, at 10.9×10¹⁴ cations/cm²", "family": "thinner and thicker dipole layers between amorphous silica and largely crystalline hafnia", "design": {"dopant": "Gd", "codopant": null, "share": 50, "cations": 12}, "added_cations_1e14_per_cm2": {"Gd": 10.88}, "method": "Learned potentials made this structure. NEP89 quenched the two films, and PET-MAD relaxed them, and then, with every mass set to 25 u, melted the middle of the stack at 5000 K, held it at 3200 K for 4.5 ps, cooled it to 1400 K in 9 ps and then to 100 K, and relaxed it. r²SCAN in VASP at 420 eV (PAW, Γ point, dipole correction) then relaxed it for up to 12 steps, towards 0.12 eV/Å. Atoms tagged 0 stayed where the potentials put them, and those tagged 2 moved as one body. A threshold shift is the vacuum step of a blank, which is the same stack with a layer of HfO₂, less this stack's. The learned potential is poor for open 4f shells, so it melted Y in place of Gd, and only the DFT relaxation tells the two apart. There Gd is trivalent, with its 4f electrons held in the core, so their levels are left out of the gap. Our DFT code has no PAW file of Eu, Gd or Yb with 4f in the core, so VASP calculated these cells. The undoped ones are our DFT code's. The blank's layer has as many cations as this one. What HSE06 adds to the blank is taken from a blank with eight. No cell was tested for whether bonds still join the silica to the hafnia.", "check_against_measurements": "At this dose the method failed its check. With La, Al and Y, mean shifts from the blank were 0.37 V off, where predicting no shift gives 0.29, though the three came out in the measured order. From the stack with no layer, which wasn't the check's zero, they were 0.20 V off. The measured values were interpolated or scaled from other doses, and the other elements and quantities are unchecked at this one. Measured with Gd alone, in other stacks: about −0.35 V from a cap of unknown dose, though +0.11 V without the gate's silicon overlayer (Caraveo-Frescas et al., Applied Physics Letters, 2012).", "limits": "There is no silicon channel, gate metal or fixed charge, and the layer was put at the interface by hand. The potentials have no explicit long-range electrostatics. PET-MAD's energies favour large dipoles more than r²SCAN's do, so it probably exaggerates differences between layers. The slab's free faces can set its gap. The melt's height is fixed by an assumed volume for each oxide, which the added thickness mostly repeats.", "note": "This is one small glass. Its step scatters from glass to glass by 0.6 to 1.2 V, depending on the layer, so only the mean of many is a prediction. A state's shares are of its weight inside VASP's PAW spheres, and another division would give other shares.", "zero_of_the_shifts": "The blank only adds HfO₂ to HfO₂, which should shift nothing, yet its vacuum step lies 0.41 ± 0.05 V from that of the stack with no layer, for an unknown cause. So the zero of these shifts is unsure by about that much, and those from the blank were mostly more negative than the measured ones.", "threshold_shift_of_all_cells_V": {"mean": -0.701, "standard_error": 0.078, "cells": 128, "mean_from_the_stack_with_no_layer": -0.291}, "r2SCAN": {"vacuum_step_hafnia_less_silica_eV": -0.396, "slab_gap_eV": 4.038, "highest_filled_state_shares": {"O": 0.9, "Si": 0.0, "Hf": 0.04, "Gd": 0.07}, "lowest_empty_state_shares": {"O": 0.3, "Si": 0.09, "Hf": 0.3, "Gd": 0.32}, "threshold_shift_V": -1.347, "largest_force_left_eV_per_angstrom": 0.27, "dopants": {"Gd": {"effective_coordination_number": 5.31, "oxygen_bond_angstrom": 2.283, "share_of_its_oxygens_on_Si": 0.27, "share_of_its_oxygens_on_Hf": 0.59}}, "Si_O_Si_bridges": 43, "oxygens_on_one_Si": 10, "O_O_bonds": 0}, "structure_from_the_learned_potentials": {"cell_angstrom": [10.5, 10.5, 31.0], "elements": "O O O O Si O O Si Si Si O O Si O O O O Si Si O O O O O Si Si O Si O O O O O Si Si Si O Si Si Si Si O O O O O O Si O O O O O O O O O O Si Si Si O O Si O O Si O O O Si O O O O O Hf O O Hf O O O O Hf O O O O O O O Hf O Hf O Hf O O Hf O O Hf Hf Hf Hf O Hf Hf O O Hf O O Hf O O O O O O Hf Hf O Hf O O O O O Hf Hf Hf O O Hf O Hf O O Hf O O O Gd Gd O Gd O Gd Gd O Gd Gd Gd O Gd Gd O O O O O O Gd O O O O O O Gd O O", "tags": "101101000001100010010001011001010111111110001101100101011110111010010001211112222122122111112211122211121112211212122121211121121212222212211222111111111111111111111111111111", "positions_angstrom": [[1.976, 1.441, 12.11], [8.428, 9.501, 7.637], [1.164, 2.591, 9.879], [3.693, 3.647, 13.832], [6.46, 1.243, 6.16], [5.314, 7.708, 11.203], [7.334, 5.438, 5.877], [0.918, 10.482, 6.674], [5.293, 10.36, 8.405], [8.407, 6.592, 6.336], [3.147, 2.494, 6.243], [9.625, 5.501, 13.114], [6.905, 8.061, 11.435], [2.041, 4.934, 6.214], [6.105, 4.55, 8.127], [6.341, 0.931, 7.753], [5.213, 0.087, 9.992], [0.314, 2.493, 8.487], [7.405, 8.448, 8.332], [1.866, 10.028, 10.345], [0.814, 1.424, 7.397], [8.409, 8.034, 5.505], [5.873, 8.886, 7.944], [4.825, 5.25, 10.306], [0.693, 5.272, 7.081], [5.874, 1.411, 10.692], [5.636, 1.4, 12.268], [3.574, 0.929, 6.288], [9.287, 2.164, 8.88], [5.275, 2.736, 9.936], [3.861, 0.274, 7.764], [3.182, 9.81, 12.87], [2.281, 0.068, 5.776], [0.614, 9.435, 9.478], [3.305, 5.216, 13.895], [0.58, 5.165, 12.537], [0.495, 4.347, 17.394], [1.342, 6.636, 9.867], [9.017, 1.163, 10.118], [7.938, 6.219, 16.736], [1.932, 10.265, 11.961], [7.872, 6.982, 7.828], [10.147, 10.115, 5.726], [5.003, 0.852, 5.49], [7.034, 9.417, 12.293], [0.398, 7.936, 10.0], [0.218, 3.897, 7.746], [8.643, 6.734, 13.596], [1.267, 2.341, 15.709], [9.927, 5.966, 6.31], [1.153, 6.205, 8.309], [2.878, 6.964, 10.325], [7.592, 0.254, 5.5], [0.562, 9.879, 12.691], [3.555, 4.084, 8.254], [8.118, 6.265, 15.068], [4.015, 6.041, 12.656], [7.515, 6.852, 12.383], [0.796, 2.349, 11.447], [6.264, 4.364, 6.495], [4.231, 6.502, 11.128], [9.755, 10.26, 9.807], [0.788, 5.605, 10.987], [4.898, 4.13, 9.168], [9.803, 1.672, 11.479], [6.743, 2.852, 6.046], [3.355, 4.049, 6.628], [0.735, 3.562, 12.477], [0.94, 9.397, 7.878], [4.732, 4.597, 5.94], [8.635, 9.6, 6.027], [7.534, 8.318, 9.952], [4.328, 9.594, 23.694], [5.76, 1.104, 21.198], [8.269, 9.677, 19.675], [7.186, 9.836, 15.016], [4.203, 4.529, 20.038], [7.097, 0.848, 25.454], [1.799, 9.592, 23.488], [0.557, 2.594, 25.076], [7.097, 7.85, 25.466], [2.936, 0.721, 21.814], [7.096, 4.343, 25.46], [4.654, 4.348, 25.503], [9.255, 7.754, 19.74], [4.653, 7.842, 25.505], [4.332, 2.596, 23.689], [7.866, 7.884, 21.659], [8.197, 6.073, 19.838], [5.28, 6.445, 20.395], [8.21, 4.342, 21.918], [0.231, 7.996, 21.249], [5.802, 2.595, 25.083], [9.575, 9.594, 23.697], [3.906, 7.859, 19.949], [2.749, 6.064, 19.83], [4.2, 0.702, 19.757], [4.655, 0.847, 25.505], [7.048, 6.103, 23.505], [5.8, 9.594, 25.086], [8.369, 4.68, 17.173], [2.902, 7.855, 21.798], [9.622, 0.896, 19.439], [0.552, 6.095, 25.079], [7.096, 2.6, 21.425], [6.972, 9.822, 21.301], [0.451, 2.411, 19.236], [3.214, 7.844, 23.974], [5.796, 6.095, 25.086], [5.647, 0.997, 18.49], [8.233, 0.853, 21.866], [8.461, 7.846, 23.987], [5.671, 4.236, 18.629], [7.046, 9.596, 23.501], [4.993, 5.122, 16.828], [4.331, 6.096, 23.686], [9.909, 4.348, 25.507], [2.957, 4.484, 21.83], [1.85, 7.848, 25.452], [3.727, 5.857, 15.32], [9.577, 6.098, 23.693], [1.412, 6.103, 21.337], [1.544, 9.628, 21.458], [0.381, 4.464, 21.116], [3.217, 4.346, 23.971], [2.654, 9.573, 19.784], [8.189, 2.566, 19.7], [1.804, 2.597, 23.488], [0.282, 0.602, 21.092], [1.85, 4.341, 25.445], [2.027, 9.508, 17.565], [3.219, 0.845, 23.971], [8.465, 4.347, 23.986], [9.91, 0.846, 25.506], [9.579, 2.598, 23.693], [0.555, 9.592, 25.078], [5.274, 9.291, 20.316], [8.467, 0.846, 23.983], [1.85, 0.842, 25.442], [3.368, 2.655, 19.842], [6.962, 5.896, 21.388], [1.801, 6.101, 23.492], [9.908, 7.843, 25.51], [7.052, 2.6, 23.499], [6.029, 2.739, 14.046], [1.602, 2.584, 21.282], [9.985, 10.207, 15.296], [2.727, 1.451, 14.439], [8.802, 1.411, 17.414], [1.708, 6.186, 17.648], [0.962, 8.707, 14.598], [1.025, 7.919, 16.581], [8.56, 9.687, 16.745], [9.672, 2.854, 15.907], [2.071, 2.753, 17.75], [8.21, 2.162, 14.356], [6.802, 2.561, 17.81], [9.672, 4.41, 19.202], [8.696, 7.485, 17.52], [9.451, 8.094, 13.716], [6.358, 6.513, 16.964], [4.834, 1.15, 14.773], [2.96, 0.771, 18.002], [5.878, 3.612, 16.008], [8.774, 10.439, 13.554], [0.256, 6.454, 19.298], [5.744, 4.124, 21.329], [7.474, 1.215, 10.444], [3.308, 4.603, 17.846], [1.7, 5.672, 13.611], [3.313, 7.916, 18.008], [5.366, 9.902, 13.714], [0.095, 9.887, 18.407], [2.376, 10.046, 15.632]]}, "structure_after_r2SCAN": {"cell_angstrom": [10.5, 10.5, 31.0], "elements": "O O O O Si O O Si Si Si O O Si O O O O Si Si O O O O O Si Si O Si O O O O O Si Si Si O Si Si Si Si O O O O O O Si O O O O O O O O O O Si Si Si O O Si O O Si O O O Si O O O O O Hf O O Hf O O O O Hf O O O O O O O Hf O Hf O Hf O O Hf O O Hf Hf Hf Hf O Hf Hf O O Hf O O Hf O O O O O O Hf Hf O Hf O O O O O Hf Hf Hf O O Hf O Hf O O Hf O O O Gd Gd O Gd O Gd Gd O Gd Gd Gd O Gd Gd O O O O O O Gd O O O O O O Gd O O", "tags": "101101000001100010010001011001010111111110001101100101011110111010010001211112222122122111112211122211121112211212122121211121121212222212211222111111111111111111111111111111", "positions_angstrom": [[1.837, 1.524, 12.141], [8.428, 9.501, 7.637], [1.126, 2.644, 9.896], [3.317, 3.862, 13.647], [6.46, 1.243, 6.16], [5.209, 7.716, 10.957], [7.334, 5.438, 5.877], [0.918, 10.482, 6.674], [5.293, 10.36, 8.405], [8.407, 6.592, 6.336], [3.147, 2.494, 6.243], [9.432, 5.676, 13.134], [6.731, 8.17, 11.363], [2.041, 4.934, 6.214], [6.105, 4.55, 8.127], [6.341, 0.931, 7.753], [5.188, 0.085, 9.982], [0.314, 2.493, 8.487], [7.405, 8.448, 8.332], [1.866, 10.164, 10.25], [0.814, 1.424, 7.397], [8.409, 8.034, 5.505], [5.873, 8.886, 7.944], [4.762, 5.196, 10.354], [0.693, 5.272, 7.081], [5.829, 1.405, 10.688], [5.493, 1.444, 12.24], [3.574, 0.929, 6.288], [9.287, 2.164, 8.88], [5.29, 2.726, 9.893], [3.861, 0.274, 7.764], [2.988, 9.804, 12.824], [2.281, 0.068, 5.776], [0.601, 9.49, 9.469], [3.022, 5.439, 13.767], [0.322, 5.292, 12.436], [-0.129, 4.748, 17.235], [1.223, 6.638, 9.857], [8.975, 1.178, 10.102], [7.404, 6.461, 16.59], [1.825, 10.35, 11.874], [7.872, 6.982, 7.828], [10.147, 10.115, 5.726], [5.003, 0.852, 5.49], [6.737, 9.505, 12.24], [0.386, 8.0, 9.997], [0.218, 3.897, 7.746], [8.416, 6.921, 13.559], [0.831, 2.708, 15.59], [9.927, 5.966, 6.31], [1.153, 6.205, 8.309], [2.748, 6.856, 10.355], [7.592, 0.254, 5.5], [0.383, 9.907, 12.4], [3.555, 4.084, 8.254], [7.738, 6.44, 14.954], [3.982, 6.199, 12.663], [7.374, 6.976, 12.285], [0.689, 2.452, 11.455], [6.264, 4.364, 6.495], [4.156, 6.509, 11.088], [9.729, 10.296, 9.78], [0.454, 5.625, 10.856], [4.898, 4.13, 9.168], [9.711, 1.748, 11.464], [6.743, 2.852, 6.046], [3.355, 4.049, 6.628], [0.53, 3.687, 12.456], [0.94, 9.397, 7.878], [4.732, 4.597, 5.94], [8.635, 9.6, 6.027], [7.517, 8.409, 9.947], [3.601, 9.978, 23.503], [5.077, 1.464, 21.069], [7.693, 10.007, 19.559], [7.056, 10.149, 14.896], [3.541, 4.904, 19.882], [6.37, 1.232, 25.263], [1.072, 9.976, 23.297], [-0.17, 2.978, 24.885], [6.369, 8.234, 25.275], [2.249, 1.068, 21.644], [6.369, 4.727, 25.269], [3.926, 4.732, 25.312], [8.56, 8.078, 19.671], [3.926, 8.226, 25.314], [3.605, 2.98, 23.498], [7.176, 8.244, 21.5], [7.485, 6.426, 19.692], [4.616, 6.788, 20.17], [7.507, 4.697, 21.721], [-0.444, 8.369, 21.124], [5.074, 2.979, 24.892], [8.848, 9.978, 23.506], [3.255, 8.221, 19.807], [2.078, 6.468, 19.674], [3.549, 1.058, 19.66], [3.928, 1.231, 25.314], [6.321, 6.487, 23.314], [5.073, 9.978, 24.895], [7.71, 4.91, 17.061], [2.223, 8.237, 21.625], [8.991, 1.228, 19.198], [-0.176, 6.479, 24.888], [6.414, 2.961, 21.232], [6.325, 10.199, 21.136], [-0.217, 2.784, 19.062], [2.486, 8.229, 23.783], [5.069, 6.48, 24.895], [5.001, 1.292, 18.416], [7.531, 1.24, 21.708], [7.734, 8.23, 23.796], [5.061, 4.455, 18.484], [6.319, 9.98, 23.31], [4.485, 5.398, 16.76], [3.603, 6.481, 23.495], [9.182, 4.732, 25.316], [2.278, 4.885, 21.639], [1.123, 8.232, 25.261], [3.226, 6.065, 15.233], [8.85, 6.482, 23.502], [0.729, 6.479, 21.17], [0.872, 9.994, 21.278], [-0.306, 4.849, 20.999], [2.489, 4.73, 23.78], [2.024, 9.946, 19.608], [7.53, 2.831, 19.507], [1.076, 2.981, 23.297], [-0.387, 0.936, 20.874], [1.123, 4.726, 25.254], [1.542, 9.894, 17.414], [2.491, 1.229, 23.78], [7.737, 4.731, 23.795], [9.183, 1.23, 25.314], [8.852, 2.982, 23.502], [-0.172, 9.976, 24.887], [4.621, 9.634, 20.209], [7.74, 1.23, 23.792], [1.123, 1.227, 25.251], [2.735, 3.017, 19.716], [6.255, 6.24, 21.226], [1.073, 6.485, 23.301], [9.18, 8.227, 25.319], [6.325, 2.985, 23.308], [5.649, 3.074, 13.835], [0.902, 2.946, 21.103], [9.911, 10.656, 14.917], [2.371, 1.708, 14.488], [8.32, 1.656, 17.195], [1.033, 6.594, 17.544], [0.83, 8.888, 14.336], [0.36, 8.417, 16.422], [8.632, 9.784, 16.442], [9.184, 3.182, 15.737], [1.482, 3.182, 17.649], [7.805, 2.491, 14.135], [6.216, 2.725, 17.556], [8.973, 4.741, 19.074], [8.187, 7.68, 17.398], [9.179, 8.3, 13.778], [5.821, 6.829, 16.688], [4.55, 1.457, 14.71], [2.386, 1.172, 17.821], [5.284, 3.916, 15.827], [8.49, 10.776, 13.33], [-0.418, 6.813, 19.214], [5.062, 4.491, 21.16], [7.443, 1.193, 10.497], [2.727, 5.043, 17.754], [1.497, 5.961, 13.326], [2.729, 8.288, 17.854], [5.152, 10.102, 13.8], [-0.399, 10.306, 18.208], [2.141, 10.236, 15.51]]}, "run_times": ["melt and quench of 2 cells with the learned potential PET-MAD, 64 runs (174 atoms): 2,160 to 6,438 s each on 4 vCPUs (AMD EPYC, Intel Xeon).", "r²SCAN relaxation in VASP, 128 runs (174 atoms): 1,332 to 7,507 s each on 16 vCPUs (AMD EPYC, Intel Xeon).", "HSE06 single point in VASP, 4 runs (174 atoms): 1,498 to 1,744 s each on 16 vCPUs (AMD EPYC)."]}